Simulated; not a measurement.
{"formula": "Zr3MnN", "space_group": "Cmcm", "property": "orbital make-up of the electronic states", "method": {"name": "r²SCAN, with Löwdin's projections of the states", "program": "our DFT code", "known_error": "In our tests on 61 crystals, our DFT code and VASP agreed within 0.05 eV on a centre and 1 point on a share nine times in ten, but another choice of orbitals often changes a share by 10 to 60% of itself, and typically moves a centre by 0.1 eV, or by 0.3 for an early metal's d and 0.7 for a metal's p."}, "notes": ["Our DFT code projects the states on free atoms' orbitals, made orthogonal by Löwdin's method, and our own script averages over energy, so counts and shares are approximate.", "A shell's centre is the mean energy of the middle 80% of its filled states, over all its element's atoms, and its marks are the means around their 10% and 90% points. Its count includes its share of the bonds, so a formally empty shell has one too.", "What a shell has below the lowest energy that is counted, as in the 2s bands of N, O and F, is left out, so its count can be short.", "Energies are from the Fermi level, and states are counted down to −12 eV. A shell may have gaps between its marks, so its centre is a mean and needn't be a level. Weight in a distant band can pull a mark far out, and the centre too.", "Densities of states are of both spins, and are converged to about 5%, except beside narrow peaks and in dips. Those at the Fermi level are averaged over about 0.1 eV, so beside a steep edge they take in its tail.", "The rest of the states lies in shells that aren't named, such as most elements' outer s, or in no orbital, as between the atoms. Most metals' empty p shells aren't projected on, so their neighbours' counts and shares take in part of that weight.", "The remaining notes are on the crystal's structure and ground state.", "r²SCAN can give a metal moments that are too large, or that the real one lacks, and can choose the wrong order."], "values": {"filled_shells": {"Zr 4d": {"electrons_per_atom": 2.9, "centre_eV": -1.97, "lower_mark_eV": -5.0, "upper_mark_eV": -0.4}, "Mn 3d": {"electrons_per_atom": 5.5, "centre_eV": -2.85, "lower_mark_eV": -3.5, "upper_mark_eV": -1.0}, "N 2p": {"electrons_per_atom": 4.1, "centre_eV": -4.82, "lower_mark_eV": -5.6, "upper_mark_eV": -3.1}}, "states_at_the_fermi_level_per_eV_per_atom": 0.69, "mean_states_per_eV_per_atom_in_ranges_from_the_fermi_level": {"−1.5 to 0 eV": 0.82, "−0.3 to 0 eV": 0.56, "0 to 0.3 eV": 0.86, "0 to 1.5 eV": 0.7}, "shares_at_the_fermi_level_percent": {"Zr 4d": 66, "Mn 3d": 19, "N 2p": 2, "the rest": 13}, "states_at_the_fermi_level_per_eV_per_atom_of_its_element": {"Zr 4d": 0.77, "Mn 3d": 0.65, "N 2p": 0.069}}, "structure": {"cell": {"a": 3.296, "b": 11.748, "c": 8.932}, "sites": [["Zr", "4c", 0, 0.0472, 0.25], ["Zr", "8f", 0, 0.3721, 0.0485], ["Mn", "4c", 0, 0.7442, 0.25], ["N", "4a", 0, 0, 0]], "relaxed_in": "r²SCAN", "starting_structure": "a calculated one from the Alexandria database"}, "ground_state": {"method": "r²SCAN", "program": "our DFT code", "energy_above_hull_meV_per_atom": 30, "magnetic_order": "antiferromagnetic"}, "notes_on_the_results": {"notes": ["Within 1.5 eV of the Fermi level the density of states, per eV and atom and averaged over about 0.1 eV, is highest (1.13) at the lower end of that range. Within 1.5 eV of the Fermi level it is lowest (0.52) at −0.20 eV."]}, "run_times": {"this_property": ["Our DFT code, r²SCAN single point with density of states (10 atoms, 484 k-points, 3,528-point k-mesh for the density of states, spin-polarised): 2.8 min on 16 vCPUs (AMD EPYC)."]}}